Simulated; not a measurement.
{"material": "Hf0.5Zr0.5O2 with Te on 6.25% of the cation sites, stress-free", "wanted": "its permittivity, stiffness and piezoelectric constants", "series": ["Hf0.5Zr0.5O2 with 2 X on cation sites, in a cell of 32 formula units, stress-free: the element X changes", "Hf0.5Zr0.5O2 with n Te on cation sites, in a cell of 32 formula units, stress-free: the number n changes", "Fluorite oxides with 2 Te on cation sites, in a cell of 32 formula units, stress-free: the host changes"], "method": "Plane-wave PAW DFT in our DFT code, at 0 K, in a neutral periodic cell of 32 formula units, Hf15Zr15Te2O64, with a smooth cutoff centred at 570 eV (510 in HSE06). Structures were searched with the learned potential PET-MAD, and relaxed on the forces of r²SCAN+rVV10. The cations are in one fixed quasi-random arrangement. The search for the tetragonal phase leans against forms in which Hf and Zr lose their eighth bond, so such a form can lie lower. The cell's edges are relaxed and its angles held, but for the monoclinic one. Values in r²SCAN, PBEsol, LDA and HSE06 are each relaxed again in that functional, on its own lattice. Gaps are between the last filled and the first empty level on four k-points that include Γ, after a search for lower electronic states. Optical permittivities and Born charges are by perturbation theory, on k-points that our DFT code refines. The ions' harmonic response, the stiffness and the Berry phases are by finite differences on the k-point (¼, ¼, ¼), and in HSE06 on those four points.", "definitions": "Permittivities are relative and at fixed strain, stiffnesses are at fixed field, and piezoelectric constants are the proper ones. All are those of one domain, with no part from moving walls, hopping defects or a change of phase. Axes 1, 2 and 3 are x, y and z, which lie along or near each cell's a, b and c. In the polar phase a is the long axis, and c points along the polarisation as counted from the fluorite structure. The tetragonal phase has a cell like the fluorite's, and its fourfold axis is that of its largest shift, which is usually a. d33f is along c, with the plane across it clamped. A mean is a third of the trace. The effective polar frequency is that at which one vibration with all the Born charges' strength would give the ions' part of the permittivity. The shifts are means along axis 3, for a field or a strain along it, and linearity is tested only there. Coordinations are Hoppe's effective ones.", "known_errors": ["Mean errors of r²SCAN+rVV10 against measurements at room temperature, with marks that were set beforehand: monoclinic and polar fluorites' static permittivity, 17% on 4 values (mark 25%); bulk yttria-stabilised zirconia's static permittivity, 21% on 4 values (mark 20%) and 44% on 1 change with doping, which misses; doped tetragonal and cubic films' static permittivity, 41% on 6 values (mark 25%), which misses; yttria-stabilised zirconia's optical permittivity, 9% on 1 value (mark 10%).", "For HfO2 and its alloys alone, the sizes were off by these amounts: static permittivity −31 to +145% (8 values).", "For ZrO2 and its alloys alone, the sizes were off by these amounts: static permittivity −11 to +27% (6 values); optical permittivity +9% (1 value).", "Laboratories differ by up to about half on these permittivities. Stiffnesses, piezoelectric constants, strained films and uncompensated vacancies weren't checked against measurements.", "Against denser k-meshes, in one or two doped cells, the semilocal permittivities, stiffnesses and e33 moved by 0.2% at most, and the shears' e by under 2%, but the one k-point splits tetragonal HfO2's two equal principal values by up to 6%.", "In 16 polar cells VASP, along our DFT code's patterns of shifts, differed on average by 2.9% in the ions' part of ε33, 3.7% in e33 and 0.6% in C33.", "In 3 doped hafnias, the standard deviation between two or three quasi-random arrangements was 0 to 2% in the monoclinic phase's mean static permittivity, 1 to 5% in the polar one's, 18 to 39% in the tetragonal one's and 7 to 43% in e33.", "In 5 doped zirconias, the standard deviation between two or three quasi-random arrangements was 0 to 1% in the monoclinic phase's mean static permittivity, 1 to 10% in the polar one's, 2 to 7% in the tetragonal one's and 3 to 32% in e33."], "phases": {"polar orthorhombic (Pca2₁)": {"mean_static_permittivity": {"r²SCAN+rVV10": 23.9, "r²SCAN": 24.7, "PBEsol": 25.5, "LDA": 24.1, "HSE06": 23.5}, "static_permittivity_11_22_33": {"r²SCAN+rVV10": [22.0, 25.8, 24.0], "r²SCAN": [22.5, 26.8, 24.7], "PBEsol": [23.4, 28.1, 25.1], "LDA": [22.1, 26.5, 23.6], "HSE06": [21.2, 25.5, 23.8]}, "mean_optical_permittivity": {"r²SCAN+rVV10": 5.03, "r²SCAN": 5.0, "PBEsol": 5.5, "LDA": 5.5, "HSE06": 4.66}, "e33_C_per_m2": {"r²SCAN+rVV10": -1.11, "r²SCAN": -0.98, "PBEsol": -1.11, "LDA": -1.28, "HSE06": -0.96}, "e31_C_per_m2": {"r²SCAN+rVV10": -1.59, "r²SCAN": -1.84, "PBEsol": -1.58, "LDA": -1.31, "HSE06": -1.87}, "e32_C_per_m2": {"r²SCAN+rVV10": -1.32, "r²SCAN": -1.33, "PBEsol": -1.37, "LDA": -1.33, "HSE06": -1.29}, "e15_C_per_m2": {"r²SCAN+rVV10": -0.27, "r²SCAN": -0.32, "PBEsol": -0.29, "LDA": -0.22, "HSE06": -0.34}, "e24_C_per_m2": {"r²SCAN+rVV10": 0.67, "r²SCAN": 0.66, "PBEsol": 0.66, "LDA": 0.68, "HSE06": 0.57}, "d33_pm_per_V": {"r²SCAN+rVV10": -1.4, "r²SCAN": -0.9, "PBEsol": -1.4, "LDA": -2.1, "HSE06": -0.8}, "d31_pm_per_V": {"r²SCAN+rVV10": -3.1, "r²SCAN": -4.4, "PBEsol": -3.1, "LDA": -1.8, "HSE06": -4.6}, "d32_pm_per_V": {"r²SCAN+rVV10": -1.8, "r²SCAN": -1.7, "PBEsol": -2.0, "LDA": -1.9, "HSE06": -1.5}, "d15_pm_per_V": {"r²SCAN+rVV10": -2.9, "r²SCAN": -3.7, "PBEsol": -3.3, "LDA": -2.3, "HSE06": -3.9}, "d24_pm_per_V": {"r²SCAN+rVV10": 7.3, "r²SCAN": 7.4, "PBEsol": 7.8, "LDA": 7.5, "HSE06": 6.2}, "d33f_pm_per_V": {"r²SCAN+rVV10": -2.99, "r²SCAN": -2.64, "PBEsol": -3.09, "LDA": -3.43, "HSE06": -2.53}, "C11_C22_C33_GPa": {"r²SCAN+rVV10": [373, 378, 370], "r²SCAN": [349, 375, 371], "PBEsol": [361, 367, 360], "LDA": [397, 387, 373], "HSE06": [344, 383, 380]}, "C23_C13_C12_GPa": {"r²SCAN+rVV10": [126, 115, 150], "r²SCAN": [124, 105, 138], "PBEsol": [125, 114, 147], "LDA": [134, 131, 166], "HSE06": [124, 101, 134]}, "C44_C55_C66_GPa": {"r²SCAN+rVV10": [92, 94, 125], "r²SCAN": [90, 88, 119], "PBEsol": [85, 88, 119], "LDA": [91, 97, 129], "HSE06": [93, 86, 119]}, "Hill_bulk_and_shear_moduli_GPa": {"r²SCAN+rVV10": [211, 110], "r²SCAN": [203, 107], "PBEsol": [207, 104], "LDA": [224, 110], "HSE06": [202, 108]}, "gap_eV": {"r²SCAN+rVV10": 3.64, "r²SCAN": 3.68, "PBEsol": 3.25, "LDA": 3.21, "HSE06": 4.59}, "lattice_constants_A": {"r²SCAN+rVV10": [5.276, 5.055, 5.074], "r²SCAN": [5.292, 5.067, 5.089], "PBEsol": [5.265, 5.05, 5.068], "LDA": [5.22, 5.013, 5.026], "HSE06": [5.281, 5.063, 5.084]}, "what_explains_them_in_r²SCAN+rVV10": {"volume_per_cation_site_A3": 33.83, "density_g_per_cm3": 8.168, "by_element": {"Te": {"coordination": 4.5, "bond_A": 2.059, "bader_charge_e": 2.48, "mean_born_charge_e": 5.49, "shift_against_O_pm_per_MV_per_cm": 0.69, "shift_against_O_pm_per_percent_of_strain": -1.19}, "Hf": {"coordination": 6.8, "bond_A": 2.135, "bader_charge_e": 2.73, "mean_born_charge_e": 5.28, "shift_against_O_pm_per_MV_per_cm": 0.74, "shift_against_O_pm_per_percent_of_strain": -0.96}, "Zr": {"coordination": 6.8, "bond_A": 2.148, "bader_charge_e": 2.69, "mean_born_charge_e": 5.35, "shift_against_O_pm_per_MV_per_cm": 0.77, "shift_against_O_pm_per_percent_of_strain": -0.92}, "O": {"coordination": 3.4, "bond_A": 2.136, "bader_charge_e": -1.35, "mean_born_charge_e": -2.66}}, "largest_shear_stress_that_the_held_shape_leaves_GPa": 0.3, "anions'_mean_polar_shift_A": 0.279, "effective_polar_frequency_per_cm": 304, "ions'_part_of_the_permittivity_33": {"linear": 19.0, "between fields of ±1 MV/cm": 19.0}, "with_the_ions_clamped": {"e33_C_per_m2": 0.65, "C33_GPa": 426}, "ions'_part_of_e33_C_per_m2": {"linear": -1.75, "between strains of ±0.5%": -1.76}}}, "tetragonal (P4₂/nmc)": {"not_found": "It relaxed to a structure nearer to the polar phase. It ended 0.08 Å rms from the pure polar phase, with 0 atoms over 0.7 Å from its sites, and 3% of the way to another variant of it."}, "monoclinic (P2₁/c)": {"mean_static_permittivity": {"r²SCAN+rVV10": 19.5, "r²SCAN": 19.9, "PBEsol": 20.7, "LDA": 19.8, "HSE06": 18.9}, "static_permittivity's_principal_values": {"r²SCAN+rVV10": [16.5, 20.8, 21.3], "r²SCAN": [16.9, 21.0, 21.7], "PBEsol": [17.5, 21.9, 22.8], "LDA": [16.7, 20.9, 21.8], "HSE06": [16.3, 19.8, 20.6]}, "mean_optical_permittivity": {"r²SCAN+rVV10": 4.85, "r²SCAN": 4.81, "PBEsol": 5.28, "LDA": 5.29, "HSE06": 4.48}, "Hill_bulk_and_shear_moduli_GPa": {"r²SCAN+rVV10": [193, 93]}, "gap_eV": {"r²SCAN+rVV10": 3.51, "r²SCAN": 3.59, "PBEsol": 3.12, "LDA": 3.05, "HSE06": 4.51}, "lattice_constants_A": {"r²SCAN+rVV10": [5.317, 5.135, 5.207], "r²SCAN": [5.347, 5.157, 5.205], "PBEsol": [5.315, 5.133, 5.197], "LDA": [5.264, 5.09, 5.163], "HSE06": [5.34, 5.159, 5.192]}, "what_explains_them_in_r²SCAN+rVV10": {"angles_deg": [90.0, 90.0, 99.2], "volume_per_cation_site_A3": 35.09, "density_g_per_cm3": 7.875, "by_element": {"Te": {"coordination": 4.0, "bond_A": 2.022, "bader_charge_e": 2.49, "mean_born_charge_e": 5.42, "shift_against_O_pm_per_MV_per_cm": 0.74}, "Hf": {"coordination": 6.7, "bond_A": 2.131, "bader_charge_e": 2.72, "mean_born_charge_e": 5.21, "shift_against_O_pm_per_MV_per_cm": 0.52}, "Zr": {"coordination": 6.7, "bond_A": 2.142, "bader_charge_e": 2.69, "mean_born_charge_e": 5.29, "shift_against_O_pm_per_MV_per_cm": 0.57}, "O": {"coordination": 3.4, "bond_A": 2.134, "bader_charge_e": -1.35, "mean_born_charge_e": -2.63}}, "effective_polar_frequency_per_cm": 339, "ions'_part_of_the_permittivity_33": {"linear": 15.8, "between fields of ±1 MV/cm": 15.8}}}}, "changes": {"from": "Hf0.5Zr0.5O2, stress-free", "the polar phase's mean static permittivity": {"r²SCAN+rVV10": 1.0, "r²SCAN": 1.1, "PBEsol": 1.3, "LDA": 1.4, "HSE06": 0.8, "methods_agree_on_the_sign": "yes"}, "the polar phase's e33, in C/m²": {"r²SCAN+rVV10": 0.41, "r²SCAN": 0.39, "PBEsol": 0.33, "LDA": 0.33, "HSE06": 0.39, "methods_agree_on_the_sign": "yes"}, "the polar phase's d33 with its plane clamped, in pm/V": {"r²SCAN+rVV10": 0.89, "r²SCAN": 0.84, "PBEsol": 0.73, "LDA": 0.73, "HSE06": 0.79, "methods_agree_on_the_sign": "yes"}, "the monoclinic phase's mean static permittivity": {"r²SCAN+rVV10": 1.0, "r²SCAN": 1.1, "PBEsol": 1.3, "LDA": 1.3, "HSE06": 0.8, "methods_agree_on_the_sign": "yes"}}, "r²SCAN+rVV10_structure_of_the_polar_phase": {"cell_A": [[10.552, 0.0, 0.0], [0.0, 10.11, 0.0], [0.0, 0.0, 10.148]], "fractional_positions": {"Te": "0.9781 0.0084 0.9919; 0.7725 0.5085 0.7420", "Hf": "0.9834 0.9897 0.5010; 0.0167 0.7579 0.2479; 0.9891 0.4897 0.4971; 0.0202 0.2637 0.7502; 0.7301 0.7616 0.4986; 0.7333 0.2579 0.5025; 0.5125 0.7580 0.7486; 0.5151 0.7558 0.2489; 0.4828 0.4883 0.0024; 0.4835 0.4895 0.5001; 0.5150 0.2583 0.7495; 0.2665 0.9869 0.2506; 0.2354 0.7566 0.0011; 0.2321 0.7571 0.4999; 0.2374 0.2589 0.9988", "Zr": "0.0194 0.7628 0.7514; 0.9854 0.4835 0.0035; 0.0143 0.2568 0.2538; 0.7611 0.9877 0.7486; 0.7644 0.9858 0.2521; 0.7354 0.7573 0.0050; 0.7649 0.4902 0.2516; 0.7319 0.2639 0.9966; 0.4848 0.9902 0.0015; 0.4824 0.9910 0.4998; 0.5173 0.2561 0.2515; 0.2667 0.9903 0.7528; 0.2673 0.4922 0.7500; 0.2664 0.4906 0.2509; 0.2345 0.2549 0.4999", "O": "0.8651 0.8547 0.8752; 0.8825 0.8541 0.6256; 0.8651 0.8568 0.3806; 0.8692 0.8357 0.1372; 0.9359 0.5864 0.8139; 0.8164 0.5905 0.5712; 0.9336 0.5891 0.3216; 0.8133 0.5800 0.0604; 0.8838 0.3348 0.8849; 0.8886 0.3567 0.6233; 0.8662 0.3546 0.3786; 0.8817 0.3541 0.1317; 0.9386 0.0850 0.8180; 0.8175 0.0899 0.5705; 0.9349 0.0856 0.3161; 0.8146 0.0851 0.0626; 0.6143 0.8910 0.8748; 0.6314 0.8933 0.6235; 0.6151 0.8908 0.3751; 0.6310 0.8932 0.1261; 0.6896 0.6718 0.8049; 0.5663 0.6590 0.5676; 0.6844 0.6604 0.3207; 0.5672 0.6569 0.0697; 0.6035 0.3797 0.8847; 0.6279 0.3923 0.6219; 0.6173 0.3930 0.3760; 0.6317 0.3945 0.1276; 0.6849 0.1581 0.8167; 0.5669 0.1574 0.5698; 0.6856 0.1578 0.3234; 0.5694 0.1557 0.0744; 0.3683 0.8518 0.8752; 0.3823 0.8533 0.6247; 0.3649 0.8510 0.3742; 0.3875 0.8539 0.1247; 0.4385 0.5882 0.8205; 0.3182 0.5897 0.5685; 0.4357 0.5872 0.3179; 0.3165 0.5879 0.0702; 0.3638 0.3554 0.8741; 0.3833 0.3534 0.6246; 0.3666 0.3547 0.3752; 0.3841 0.3517 0.1239; 0.4336 0.0897 0.8199; 0.3157 0.0869 0.5684; 0.4339 0.0866 0.3191; 0.3121 0.0871 0.0688; 0.1248 0.8930 0.8739; 0.1322 0.8937 0.6247; 0.1146 0.8922 0.3777; 0.1467 0.8765 0.1363; 0.1843 0.6594 0.8200; 0.0668 0.6577 0.5714; 0.1818 0.6545 0.3252; 0.0653 0.6559 0.0691; 0.1210 0.3969 0.8741; 0.1346 0.3932 0.6244; 0.1159 0.3913 0.3759; 0.1351 0.3904 0.1262; 0.1841 0.1610 0.8188; 0.0659 0.1584 0.5688; 0.1834 0.1568 0.3164; 0.0610 0.1714 0.0585"}}, "run_times": ["one phase's search with PET-MAD, and its r²SCAN+rVV10 relaxations in our DFT code, 6 runs (96 atoms): 168 to 965 s each on 8 vCPUs (AMD EPYC).", "r²SCAN+rVV10 relaxations and responses to fields and strains, for 3 phases, in our DFT code (96 atoms): 5,101 s on 16 vCPUs (AMD EPYC).", "the phases relaxed again in r²SCAN, in our DFT code, with steps from PET-MAD (96 atoms): 526 s on 8 vCPUs (AMD EPYC).", "r²SCAN relaxations and responses to fields and strains, for 2 phases, in our DFT code (96 atoms): 1,605 s on 16 vCPUs (AMD EPYC).", "the phases relaxed again in PBEsol, in our DFT code, with steps from PET-MAD (96 atoms): 269 s on 8 vCPUs (AMD EPYC).", "PBEsol relaxations and responses to fields and strains, for 3 phases, in our DFT code (96 atoms): 1,727 s on 16 vCPUs (AMD EPYC).", "the phases relaxed again in LDA, in our DFT code, with steps from PET-MAD (96 atoms): 251 s on 8 vCPUs (AMD EPYC).", "LDA relaxations and responses to fields and strains, for 3 phases, in our DFT code (96 atoms): 1,401 s on 16 vCPUs (AMD EPYC).", "HSE06 relaxations and responses to fields and strains, for 3 phases, in our DFT code (96 atoms): 497 s on one H200."]}